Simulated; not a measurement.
{"formula": "Co2B", "space_group": "I4/mcm", "property": "relaxed structure and ground state", "method": {"name": "revPBE", "program": "dft", "in_general": "The crystal is relaxed with density functional theory in a plane-wave PAW code, using revPBE, a GGA functional, with spin. DFT starts from a learned potential's guess (PET-MAD or PET-OMat) where that lies near the starting structure, and from the starting structure too where the guess goes far. A few collinear magnetic orders are tried wherever a moment survives, and the relaxation keeps the starting symmetry unless such an order lowers it. All this is at 0 K, for perfectly ordered crystals, without zero-point energy, spin–orbit coupling, a Hubbard U or long-range dispersion forces."}, "structure": {"cell": {"a": 4.976, "c": 4.298}, "sites": [["Co", "8h", 0.169, 0.669, 0], ["B", "4a", 0, 0, 0.25]], "relaxed_in": "revPBE", "starting_structure": "a measured one from the Crystallography Open Database", "before_relaxation": {"space_group": "I4/mcm", "cell": {"a": 5.016, "c": 4.22}, "sites": [["Co", "8h", 0.1663, 0.6663, 0], ["B", "4a", 0, 0, 0.25]]}}, "values": {"volume_Å3_per_atom": 8.87, "density_g_per_cm3": 8.03, "formation_energy_eV_per_atom": -0.229, "band_gap_eV": 0.0, "magnetic_order": "ferromagnetic", "net_spin_moment_μB_per_formula_unit": 2.2, "largest_atomic_spin_moment_μB": 1.15}, "measured": ["Measured at an unlisted temperature: a = 5.016 Å and c = 4.220 Å (Anisotropy in single-crystal refractory compounds, Proceedings of an international symposium 1, 3, 1968; COD 1511063). The relaxed volume is 0.2% larger. In the measured cell, the relaxed fractional coordinates put every atom within 0.02 Å of its measured place."], "notes_on_the_results": {"notes": ["Relaxed Co₂B: space group I4/mcm, 6 atoms in the primitive cell, 8.87 Å³ per atom, 8.03 g/cm³", "Neighbours: Co has 4 B at 2.14 Å and 11 Co at 2.38 to 2.73 Å. B has 8 Co at 2.14 Å and 2 B at 2.15 Å.", "Formation energy: −0.229 eV per atom, from ferromagnetic hcp Co (space group P6_3/mmc) and α-rhombohedral B (space group R-3m).", "Magnetism: ferromagnetic, with a net moment of 2.20 μB per formula unit (μ₀M = 0.965 T). The moments within atomic spheres, whose radii are about 0.4 of each atom's shortest bond and so grow with it, are Co 1.15, B −0.06 μB.", "This is the lowest state found from 11 collinear starts. On the structure relaxed from parallel spins, rougher runs with fewer k-points give the states these energies in meV per Co, by the share of Co–Co pairs that are opposed: parallel, 0; none at 2.38 Å, half at 2.43 Å and half at 2.62 Å, +45; none at 2.38 Å, half at 2.43 Å and none at 2.62 Å, +51; none at 2.38 Å, none at 2.43 Å and all at 2.62 Å (0.8 μB on Co), +65; all at 2.38 Å, none at 2.43 Å and half at 2.62 Å (0.8 μB on Co), +75. With each relaxed and with the full k-points, the best other state lies 34 meV per Co higher. The list leaves out further states, from +81 up.", "Band gap (revPBE): none, so it is a metal. The density of states at the Fermi level, averaged over about 0.1 eV, is 0.91 per eV per atom. Its spin polarisation is 43%, in favour of the minority spin."]}, "run_times": {"this_calculation": ["revPBE single point, 11 runs: from 7 s (6 atoms, 192 k-points, spin-polarised) to 24 s (12 atoms, 288 k-points, spin-polarised, light settings) on 4 vCPUs (Intel Xeon), summing to 3.0 min.", "revPBE single point (12 atoms, 864 k-points, spin-polarised): 15 s on 16 vCPUs (Intel Xeon).", "revPBE relaxation (6 atoms, 9×9×9 k-mesh, spin-polarised, 7 steps): 19 s on 4 vCPUs (Intel Xeon).", "revPBE relaxation (12 atoms, 360 k-points, spin-polarised, 8 steps): 30 s on 16 vCPUs (Intel Xeon).", "revPBE single point, 2 runs (spin-polarised, light settings): 72 s (6 atoms, 576 k-points) and 2.9 min (12 atoms, 288 k-points) on 4 vCPUs (Intel Xeon).", "revPBE single point (6 atoms, 576 k-points, spin-polarised, light settings): 22 s on 16 vCPUs (Intel Xeon).", "revPBE relaxation (12 atoms, 360 k-points, spin-polarised, 8 steps): 28 s on 16 vCPUs (AMD EPYC).", "revPBE single point with band energies (6 atoms, 12×12×12 k-mesh, bands at 349 k-points, spin-polarised): 23 s on 4 vCPUs (Intel Xeon).", "Together these used 56 vCPU-minutes."]}}